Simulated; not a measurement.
{"formula": "CaNiRhSi2", "space_group": "I-4m2", "property": "plasma frequency and Fermi velocity", "method": {"name": "r²SCAN", "program": "The DFT code and BoltzTraP2 26.3.1", "known_error": "In our tests on 28 metals, its plasma frequencies missed the measured ones by 13% in the median and were mostly too high, most of all in the magnets Fe and FeSn, at 1.7 and 2.6 times the measured."}, "notes": ["BoltzTraP2 interpolated the bands from 556 irreducible k-points. The sums over the Fermi surface are at 300 K, without spin–orbit coupling. The plasma frequency is Drude's, unscreened. All electrons are taken to have one mean free path λ, which isn't calculated. Correlations that make electrons heavier are left out."], "values": {"plasma_frequency_eV": 4.42, "rms_fermi_velocity_1e5_m_per_s": 4.69, "resistivity_times_mean_free_path_1e-16_ohm_m2": 12.6, "lowest_plasma_frequency_eV": 4.36, "highest_plasma_frequency_eV": 4.54, "resistivity_times_mean_free_path_along_best_axis_1e-16_ohm_m2": 11.8, "resistivity_times_mean_free_path_along_worst_axis_1e-16_ohm_m2": 14.6}, "structure": {"cell": {"a": 3.986, "c": 9.98}, "sites": [["Ca", "2a", 0, 0, 0], ["Ni", "2c", 0, 0.5, 0.25], ["Rh", "2d", 0, 0.5, 0.75], ["Si", "4e", 0, 0, 0.3744]], "relaxed_in": "r²SCAN", "starting_structure": "a calculated one, made by putting other elements into a structure from the Materials Project or the Crystallography Open Database and relaxing it with the learned potential PET-OMat"}, "ground_state": {"method": "r²SCAN", "program": "dft", "energy_above_hull_meV_per_atom": 34, "magnetic_order": "none"}, "notes_on_the_results": {"notes": ["The plasma frequency is 4.36 eV in the ab plane and 4.54 along c, with a root mean square of 4.42. On their own k-mesh, these sums have 0.54 states per eV and atom at the Fermi level.", "The resistivity times λ is 11.8 × 10⁻¹⁶ Ω m² in the ab plane and 14.6 along c, with a harmonic mean of 12.6."]}, "run_times": {"this_property": ["r²SCAN single point with band energies, 4 runs (5 atoms, 576 k-points): from 10 s (bands at 89 k-points) to 30 s (bands at 320 k-points) on 4 vCPUs (AMD EPYC), summing to 86 s.", "r²SCAN single point with band energies (5 atoms, 576 k-points, bands at 556 k-points): 7 s on 16 vCPUs (AMD EPYC).", "BoltzTraP2, band interpolation and Boltzmann transport, 3 runs (5 atoms, 4 bands): from 5 s (89 irreducible k-points) to 7 s (556 irreducible k-points) on 4 vCPUs (AMD EPYC), summing to 18 s.", "Together these used 8.8 vCPU-minutes."]}}